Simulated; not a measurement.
{"formula": "MnAs2", "space_group": "C2/m", "property": "relaxed structure and formation energy", "method": {"name": "r²SCAN", "program": "dft", "known_error": "On magnetic metals in our tests, it missed measured formation enthalpies by 0.08 eV per atom and volumes by 2% on average. Its competing phases and elements may have used any of our builds. Put on one zero, their energies agreed within 0.13 meV per atom in nine of ten, but about one magnetic run in fifty ended in another state."}, "notes": ["A learned potential took the relaxation's first steps, and DFT finished it. No distortion of lower symmetry was looked for, except any that an order of spins or orbitals brings, so the crystal may be unstable against one.", "The hull is built from a list of measured and predicted phases of these elements, in the same method. Most of those were relaxed by a learned potential and then loosely by DFT, which in a few left the potential's cell as it was.", "In our tests the cohesive energies of 22 transition metals missed by 0.4 eV per atom on average, and a compound carries its elements' errors in proportion.", "The states at the Fermi level are averaged over about 0.1 eV.", "A label such as As1 counts that element's sites, in the structure's order.", "The formation energy is relative to antiferromagnetic δ-Mn (lower in r²SCAN than its usual form) and black As (not its usual form).", "r²SCAN can give a metal moments that are too large, or that the real one lacks, and can choose the wrong order.", "r²SCAN's large moments on Mn made several metals' volumes over 5% too large in our tests."], "caution": "Some of these results are doubtful; see the notes after them.", "values": {"formation_energy_eV_per_atom": -0.088, "energy_above_hull_meV_per_atom": 209, "cohesive_energy_eV_per_atom": 3.08, "band_gap_eV": 0.0, "states_at_fermi_level_per_eV_per_atom": 0.34, "unenhanced_sommerfeld_coefficient_mJ_per_K2_per_mol_of_atoms": 0.8, "density_g_per_cm3": 6.68, "volume_Å3_per_atom": 16.97, "magnetic_order": "antiferromagnetic", "kind_of_order_is_decided_in_this_method": false, "net_moment_μB_per_formula_unit": 0.0, "dimensions_of_bonding": 3, "is_polar": false, "nearest_neighbours_Å": {"Mn–As": 2.54}, "neighbours": {"Mn": "8 As at 2.54 to 2.76 Å and 1 Mn at 2.88 Å", "As1": "3 Mn (2 at 2.54 and 1 at 2.57 Å) and 3 As (1 at 2.58 and 2 at 2.76 Å)", "As2": "5 Mn (2 at 2.59, 2 at 2.68 and 1 at 2.76 Å) and 3 As (1 at 2.82 and 2 at 3.02 Å)"}, "lowest_mixture_of_other_formulas": [{"formula": "MnAs", "space_group": "P6_3/mmc", "share_of_atoms": 0.667, "formation_energy_eV_per_atom": -0.446, "structure_is_from": "the Materials Project"}, {"formula": "As", "share_of_atoms": 0.333}], "energy_above_that_mixture_meV_per_atom": 209}, "structure": {"cell": {"a": 9.337, "b": 3.409, "c": 7.453, "beta": 120.87}, "sites": [["Mn", "4i", 0.1568, 0, 0.1947], ["As", "4i", 0.1508, 0, 0.5356], ["As", "4i", 0.4055, 0, 0.0987]], "relaxed_in": "r²SCAN", "before_relaxation": {"source": "a calculated one from the Alexandria database", "space_group": "C2/m", "cell": {"a": 9.134, "b": 3.381, "c": 7.349, "beta": 121.47}, "sites": [["Mn", "4i", 0.1546, 0, 0.1933], ["As", "4i", 0.1522, 0, 0.5392], ["As", "4i", 0.4055, 0, 0.1036]]}}, "notes_on_the_results": {"notes": ["Through its 8 As, Mn shares faces with 3 Mn, edges with 6 Mn, and corners with 4 Mn.", "Another structure of this formula, one built by analogy with a form of FeAs₂, in space group Pnnm, lies 188 meV per atom below the crystal. That structure has a formation energy of −0.276 eV per atom and 18.4 Å³ per atom, and is listed with 6 atoms in its primitive cell. On its own mesh of k-points, that structure's gap is zero in r²SCAN (a full calculation may find another magnetic order, and a gap that differs by about 1 eV).", "The relaxed crystal is itself among the listed phases, one built by analogy.", "The magnetic order is undecided, since the lowest states are too close to rank with confidence.", "Against the structure on which the magnetic orders were first compared, the lowest one's relaxation strains the crystal by up to 1.7% and shifts atoms by up to 0.05 Å."]}, "run_times": {"relaxation_and_ground_state": ["The learned potential PET-OMat, first guess at the structure, which DFT may not use (6 atoms): 6 s on 4 vCPUs (AMD EPYC).", "r²SCAN single point, 6 runs (6 atoms, spin-polarised): from 11 s (108 k-points) to 27 s (480 k-points, light settings) on 4 vCPUs (Intel Xeon), summing to 2.1 min.", "r²SCAN single point, 15 runs (spin-polarised): from 8 s (12 atoms, 160 k-points, light settings) to 2.7 min (12 atoms, 576 k-points) on 16 vCPUs (Intel Xeon), summing to 6.3 min.", "r²SCAN relaxation, 6 runs (spin-polarised): from 32 s (12 atoms, 192 k-points, 8 steps) to 53 s (12 atoms, 192 k-points, 7 steps) on 16 vCPUs (Intel Xeon), summing to 4.1 min.", "r²SCAN single point with band energies (12 atoms, 576 k-points, bands at 333 k-points, spin-polarised): 90 s on 16 vCPUs (Intel Xeon).", "Together these used 3.3 vCPU-hours."]}}